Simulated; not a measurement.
{"formula": "RbCu2HfCl8", "space_group": "P-1", "property": "relaxed structure and formation energy", "method": {"name": "r²SCAN+U+rVV10 (U = 3 eV on Cu)", "program": "dft", "known_error": "On oxides, oxysalts and halides of mono- and divalent Cu in our tests, each left out of the fit of its elements' energies, it missed measured formation enthalpies by 0.02 eV per atom on average. Its competing phases and elements may have used any of our builds. Put on one zero, their energies agreed within 0.13 meV per atom in nine of ten, but about one magnetic run in fifty ended in another state."}, "notes": ["The values with spin–orbit coupling rest on a further run, with no atom moved and the spins started along c. All the others leave it out.", "The hull is built from a list of measured and predicted phases of these elements, in the same method. Most of those were relaxed by a learned potential and then loosely by DFT, which in a few left the potential's cell as it was.", "The energies of the metals with a U, and of O₂, F₂ and Cl₂, each have a shift that is fitted to measured formation enthalpies.", "A label such as Cl1 counts that element's sites, in the structure's order.", "The formation energy is relative to bcc Rb, Cu's fitted energy, hcp Hf and Cl₂'s fitted energy.", "Our list of phases has no other structure of this formula, so none was compared.", "Its gap is called direct or indirect in the zone of the magnetic cell, which is twice as large as the crystal's primitive cell and folds its bands.", "In our tests on five chlorides and bromides, the gap in r²SCAN with a U was up to 1.5 eV too narrow.", "r²SCAN+U+rVV10 can choose the wrong magnetic order, or give one to a crystal that really has none."], "caution": "Some of these results are doubtful; see the notes after them.", "values": {"formation_energy_eV_per_atom": -1.553, "energy_above_hull_meV_per_atom": 45, "band_gap_eV": 0.5, "gap_is_direct": false, "least_direct_gap_eV": 0.51, "density_g_per_cm3": 3.56, "volume_Å3_per_atom": 26.22, "magnetic_order": "antiferromagnetic", "kind_of_order_is_decided_in_this_method": true, "net_moment_μB_per_formula_unit": 0.0, "formation_energy_with_spin_orbit_eV_per_atom": -1.552, "band_gap_with_spin_orbit_eV": 0.5, "dimensions_of_bonding": 3, "is_polar": false, "nearest_neighbours_Å": {"Cu–Cl": 2.22, "Hf–Cl": 2.4, "Rb–Cl": 3.24}, "neighbours": {"Rb": "10 Cl (8 at 3.24 to 3.52 and 2 at 3.95 Å)", "Cu": "4 Cl at 2.22 to 2.48 Å [CuCl₄, with angles of 96 to 150°]", "Hf": "6 Cl (2 at 2.40, 2 at 2.48 and 2 at 2.49 Å) [HfCl₆ octahedron]", "Cl1": "1 Cu at 2.48 Å, 1 Hf at 2.49 Å (Cu–Cl–Hf 120°) and 2 Rb at 3.52 and 3.95 Å", "Cl2": "1 Hf at 2.40 Å and 1 Rb at 3.24 Å", "Cl3": "1 Cu at 2.26 Å and 1 Hf at 2.48 Å (Cu–Cl–Hf 104°)", "Cl4": "2 Cu at 2.22 and 2.29 Å (84° apart) and 2 Rb at 3.40 and 3.51 Å"}, "shortest_distances_of_other_pairs_Å": {"Cu–Cu": 3.01, "Cu–Hf": 3.73}, "lowest_mixture_of_other_formulas": [{"formula": "Rb2HfCl6", "space_group": "Fm-3m", "share_of_atoms": 0.375, "formation_energy_eV_per_atom": -2.287, "structure_is_by_analogy": true}, {"formula": "Cu13Cl15", "space_group": "Cm", "share_of_atoms": 0.212, "formation_energy_eV_per_atom": -0.716, "structure_is_by_analogy": true}, {"formula": "HfCl4", "space_group": "P2/c", "share_of_atoms": 0.208, "formation_energy_eV_per_atom": -2.079, "structure_is_from": "the Materials Project"}, {"formula": "CuCl2", "space_group": "C2/m", "share_of_atoms": 0.204, "formation_energy_eV_per_atom": -0.754, "structure_is_from": "the Materials Project"}], "energy_above_that_mixture_meV_per_atom": 45}, "structure": {"cell": {"a": 6.087, "b": 6.555, "c": 8.274, "alpha": 75.54, "beta": 80.07, "gamma": 85.3}, "sites": [["Rb", "1a", 0, 0, 0], ["Cu", "2i", 0.4866, 0.5202, 0.8167], ["Hf", "1g", 0, 0.5, 0.5], ["Cl", "2i", 0.0909, 0.5259, 0.7763], ["Cl", "2i", 0.1692, 0.8307, 0.3628], ["Cl", "2i", 0.3588, 0.3037, 0.4446], ["Cl", "2i", 0.4821, 0.2382, 0.0309]], "relaxed_in": "r²SCAN+U+rVV10 (U = 3 eV on Cu)", "before_relaxation": {"source": "a calculated one from the Alexandria database", "space_group": "P-1", "cell": {"a": 6.29, "b": 7.008, "c": 8.588, "alpha": 73.47, "beta": 81.72, "gamma": 86.09}, "sites": [["Rb", "1a", 0, 0, 0], ["Cu", "2i", 0.4972, 0.5207, 0.8207], ["Hf", "1g", 0, 0.5, 0.5], ["Cl", "2i", 0.1174, 0.4986, 0.7656], ["Cl", "2i", 0.1602, 0.8188, 0.3681], ["Cl", "2i", 0.3418, 0.3198, 0.4308], ["Cl", "2i", 0.4988, 0.2484, 0.0325]]}}, "notes_on_the_results": {"notes": ["DFT reaches this structure both by itself and after a learned potential has taken the relaxation's first steps. No distortion of lower symmetry was looked for, except any that an order of spins or orbitals brings, so the crystal may be unstable against one.", "Through its 4 Cl, Cu shares an edge with 1 Cu, and corners with 2 Hf. Through its 6 Cl, Hf shares corners with 4 Cu. That count leaves out Rb.", "Occupations of the d shells' natural orbitals, out of 1 for each spin, with U = 3 eV on Cu: Cu, majority 1.00 × 3, 0.99 × 2 and minority 1.00 × 3, 0.99, 0.70.", "The electrons with a U may settle in several states, and this is the lowest that a search found in this cell."]}, "run_times": {"relaxation_and_ground_state": ["The learned potential PET-MAD, first guess at the structure, which DFT may not use (12 atoms): 15 s on 4 vCPUs (Intel Xeon).", "r²SCAN+U+rVV10 single point, 40 runs: from 9 s (12 atoms, 72 k-points, light settings) to 69 s (24 atoms, 36 k-points, spin-polarised, light settings) on 16 vCPUs, summing to 20 min.", "r²SCAN+U+rVV10 search for the lowest filling of the orbitals, 2 runs (12 atoms, spin-polarised, light settings): 32 s (12 k-points) and 34 s (8 k-points) on 4 vCPUs (Intel Xeon).", "r²SCAN+U+rVV10 search for the lowest filling of the orbitals (24 atoms, 8 k-points, spin-polarised, light settings): 15 s on 16 vCPUs (Intel Xeon).", "r²SCAN+U+rVV10 relaxation, 3 runs (12 atoms, spin-polarised): from 21 s (32 k-points, 2 steps) to 70 s (144 k-points, 6 steps) on 16 vCPUs (Intel Xeon), summing to 1.9 min.", "r²SCAN+U+rVV10 single point with band energies, 3 runs (24 atoms, spin-polarised): from 24 s (3×3×3 k-mesh, bands at 11 k-points) to 96 s (60 k-points, bands at 102 k-points) on 16 vCPUs, summing to 3.3 min.", "r²SCAN+U+rVV10+SOC single point with band energies (24 atoms, 3×3×3 k-mesh, bands at 11 k-points): 93 s on 16 vCPUs (Intel Xeon).", "Together these used 7.4 vCPU-hours."]}}